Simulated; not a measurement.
{"formula": "PbScInBr6", "space_group": "P312", "property": "band gap", "method": {"name": "HSE06, without phonons or spin–orbit coupling, but for the values that name the coupling", "program": "dft", "known_error": "In our tests on ten halides of Tl or Pb, HSE06 without spin–orbit coupling missed the measured gap by 0.3 eV on average, either way."}, "notes": ["HSE06's band edges were sought on its k-mesh, at points where the ground state's bands lie at or near their edges, and where its own levels pointed to a narrower gap. So a place that symmetry doesn't fix is usually taken from those bands, and is only rough.", "The change that spin–orbit coupling makes to the gap is from HSE06 made self-consistent with it.", "In our tests on five halides of Tl or Pb, HSE06's gap with the coupling was 0.4 to 1.0 eV narrower than the measured one.", "Coordinates of k are in the reciprocal axes of the conventional cell."], "values": {"band_gap_eV": 3.3, "gap_type": "indirect", "valence_top_at": "near k = (0, 0, 0.36)", "conduction_bottom_at": "near k = (0.39, −0.17, 0.43)", "least_direct_gap_eV": 3.37, "least_direct_gap_at": "near k = (0, 0, 0.36)", "band_gap_with_spin_orbit_eV": 3.03, "least_direct_gap_with_spin_orbit_eV": 3.15}, "structure": {"cell": {"a": 7.386, "c": 6.655}, "sites": [["Pb", "1a", 0, 0, 0], ["Sc", "1c", "1/3", "2/3", 0], ["In", "1f", "2/3", "1/3", 0.5], ["Br", "6l", 0.05, 0.3691, 0.2361]], "relaxed_in": "r²SCAN+rVV10", "starting_structure": "a calculated one from the Alexandria database"}, "ground_state": {"method": "r²SCAN+rVV10", "program": "dft", "energy_above_hull_meV_per_atom": 44, "band_gap_eV": 2.51, "band_gap_with_spin_orbit_eV": 2.39, "magnetic_order": "none"}, "run_times": {"this_property": ["HSE06 single point with band energies, 2 runs (9 atoms): 10 s (12 k-points, bands at 4 k-points) and 44 s (36 k-points, bands at 7 k-points) on 16 vCPUs.", "HSE06+SOC single point with band energies (9 atoms, 12 k-points, bands at 4 k-points): 4.9 min on 16 vCPUs (Intel Xeon).", "Together these used 93 vCPU-minutes."]}}